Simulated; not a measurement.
{"formula": "Nb4Fe2C", "space_group": "Fd-3m", "property": "magnetic ground state among collinear orders", "method": {"name": "r²SCAN", "program": "dft", "known_error": "On metals of V to Ni other than oxides and halides in our tests, it told rightly whether a magnet has a net moment or is an antiferromagnet in 82 of 96, made strong magnets' net moments 14% too large on average, and gave moments to 13 of 22 that have no magnetic order. Its competing phases and elements may have used any of our builds. Put on one zero, their energies agreed within 0.13 meV per atom in nine of ten, but about one magnetic run in fifty ended in another state."}, "notes": ["The moments are spins alone, and a site's is that within a sphere whose radius is about 0.4 of its atom's shortest bond.", "A label such as Nb1 counts that element's sites, in the structure's order.", "r²SCAN puts the magnetic metals Cr, Fe and Co too low in energy beside many of their compounds, so one that has been made can seem unstable, most of all where that element is among its competing phases.", "Plain r²SCAN's moments in the antiferromagnetic metals that we tested were about right where the measured ones are large, but 1 to 2 μB too high where those are about 2 μB or less. Plain r²SCAN also gives moments, small or large, to many metals that have no magnetic order."], "caution": "Some of these results are doubtful; see the notes after them.", "structure": {"origin_choice": 2, "cell": {"a": 11.762}, "sites": [["Nb", "16c", 0, 0, 0], ["Nb", "48f", 0.4402, 0.125, 0.125], ["Fe", "32e", 0.2068, 0.2068, 0.2068], ["C", "16d", 0.5, 0.5, 0.5]], "relaxed_in": "r²SCAN", "starting_structure": "a guess, made by putting other elements into another crystal's structure, and relaxing or resizing it with learned potentials"}, "values": {"magnetic_order": "antiferromagnetic", "kind_of_order_is_decided_in_this_method": true, "net_moment_μB_per_formula_unit": 0.0, "site_moments_μB": {"Nb1": [0.34, -0.34, 0.0], "Nb2": [0.06, -0.06, 0.03, -0.03], "Fe": [2.52, -2.52]}, "list_of_orders": [{"order": "the ground state's order (spins opposed in none of the Fe–Fe pairs at 2.70 Å and 1/4 at 4.28 Å)", "energy_meV_per_magnetic_atom": -5.3}, {"order": "parallel spins", "energy_meV_per_magnetic_atom": 0}, {"order": "spins opposed in none of the Fe–Fe pairs at 2.70 Å and half at 4.28 Å", "energy_meV_per_magnetic_atom": 10.9}, {"order": "spins opposed in none of the Fe–Fe pairs at 2.70 Å and all at 4.28 Å", "energy_meV_per_magnetic_atom": 29}]}, "ground_state": {"method": "r²SCAN", "program": "dft", "energy_above_hull_meV_per_atom": 33}, "notes_on_the_results": {"notes": ["By their coarse meshes of k-points, the list's energies can be several meV off.", "Spins are parallel out to 2.72 Å, and opposed in 1/4 of the Fe–Fe pairs at 4.28 Å and in 1/4 at 5.07 Å. The spins form (111) layers 2.2 to 4.6 Å apart, two up and two down.", "This is the lowest state found from 13 collinear starts. The list's distances and energies, per Fe, are from rougher runs with fewer k-points, on the structure relaxed from parallel spins. With the two compared states relaxed and with the full k-points, this state lies 11.0 meV per Fe below parallel spins. The list leaves out further states, from +119 up.", "In its magnetic order, a distortion strains the crystal by up to 0.3% and shifts atoms by up to 0.02 Å, which is averaged out in the structure that is given."]}}